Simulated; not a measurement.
{"step": "SiI3N(CH3)2* → SiI2N(CH3)2* + I*", "face": "C49-TiSi₂(021)", "about": "Part of a network of reactions for the thermal atomic layer deposition of TiSi2 on itself. The slab was cut from the crystal at rev-vdW-DF2's lattice (a = 3.537, b = 13.585, c = 3.572 Å), and is 8.6 Å thick, with its lowest 56% of atoms held and Si outermost. In rev-vdW-DF2 it had the lowest surface energy, by only 0.1%, of 34 endings of 9 low-index faces that aren't polar, each in its smallest cell, at chemical potentials midway between those of the film's equilibria with its two neighbouring solids. In rev-vdW-DF2's tests of this slab with Cl, CO and an adatom, a finer k-mesh than the energies' moved an energy of adsorption by up to 0.010 eV (0.7%), a wider cell (where the site was the same) by 0.01 eV (0.8%), and more held layers by 0.04 eV (3.3%), where the percentages are of those energies' mean size. By rev-vdW-DF2's static energies this ending would take up more Si even at the film's Si-poor limit, so a lone fragment here binds to a face that would probably be partly covered. The solid TiSi2 of a cycle's reactions is the usual form, against which this one's static energy is -0.015 eV an atom in rev-vdW-DF2. The film is taken to be this form of the crystal, though it may grow in another, or be amorphous.", "method": "Plane-wave PAW DFT in our DFT code. rev-vdW-DF2 made the structures and vibrations, from starts that learned potentials proposed, and r²SCAN+rVV10, optB88-vdW and RPBE are single points on those structures. optB88-vdW is close kin to rev-vdW-DF2, so their agreement shows little, and RPBE has no dispersion, so it binds large fragments too weakly. A star marks what is adsorbed. Each fragment is alone in its cell on a clean face, where a film that grows is crowded and rough. Energies are electronic, with no zero-point energy unless they say so. The slab is Ti30Si60, with its lowest 50 atoms held, in a cell of 1.36 nm² by 27.5 Å, with a dipole correction. Its k-mesh is 2×2 shifted for structures and 3×3 for energies, which are extrapolated from a Gaussian smearing of 0.2 eV. Each energy had a search for lower electronic states. rev-vdW-DF2's also tested for a magnet, and the other methods have spin only where it found one. Wavenumbers are with the slab held still, so by the reduced mass the stretch of a bond to one of its atoms is too low, by up to about half where that atom is much the lighter. Reactants and products are each at their lowest found, and apart, from runs that aren't among those timed here. For a metal complex that any cycle doses, a whole silane, H2, O2, O3 and N2O, that is only among the forms in which it lands from the gas. Free molecules and solids were relaxed in rev-vdW-DF2 too, in cells and meshes of their own, and each method has one cutoff for them and the slab. Atoms count as bonded within 1.22 times the sum of their covalent radii plus 0.1 Å, and hollows of different stacking aren't told apart.", "search": "The learned potential PET-MAD began 18 scans and 40 guesses with the bonds half made, and refined the lowest, which it also tried at 24 other places. Another learned potential climbed from 32 copies of the lowest tops. DFT tried 2 of the lowest paths, and a lower one may exist. Moves between sites and conformers are taken to be faster than the step. One calculator jumped between all these structures, which is the likely cause of any warning on its trajectory's energy.", "known_errors": ["Against 15 barriers of small molecules on Ru, Rh, Ir and NiAl, derived from measurements (three are those of functionals that match molecular beams, one of them RPBE), the mean absolute error was 0.41 eV (46% of the mean size) in rev-vdW-DF2, 0.50 (55%) in r²SCAN+rVV10, 0.35 (39%) in optB88-vdW and 0.16 (18%) in RPBE. On average rev-vdW-DF2 put the 7 from the gas 0.56 eV (77%) too low, the 5 splittings on the surface 0.29 eV (31%) too low and the 3 recombinations 0.28 eV (22%) too high. In rev-vdW-DF2, 29 differences between them of over 0.2 eV (0.87 on average) were 58% off, and 86% had the right sign. So rev-vdW-DF2 missed our pass mark (0.2 eV and 25%, with differences under 50% off and 85% right in sign). RPBE met it. Trends between faces are barely tested. No measured case had a halogen, a precursor or a large ligand, or was on Mo or a silicide.", "A random 162 steps were searched again on PET-MAD alone, about three times as hard and from another seed. In rev-vdW-DF2 its top was over 0.1 eV lower (about 14% of a typical barrier) in 24, and that much higher in 11. Only 10 of the lower ones were converged saddles that lead to the products, and those were at most 0.5 eV lower.", "As a test of the program alone, VASP made r²SCAN+rVV10 single points on the same structures for 1099 steps of smaller fragments without spin. Its barriers differed from our DFT code's by a mean 0.004 eV (0.6% of their mean size), and by at most 0.03."], "outcome": "The top is a saddle that was converged on DFT's forces, with a negative curvature along its mode. DFT relaxations from its two sides gave the structures before and after it. Those could stop at 0.05 eV/Å, so either may be a shelf and no true minimum.", "reaction_energy_eV": {"rev-vdW-DF2": -1.66, "r²SCAN+rVV10": -1.83, "optB88-vdW": -1.47, "RPBE": -1.05, "range": "0.78 eV, 52% of their mean size (0.36 eV without RPBE)", "signs": "agree"}, "in_rev-vdW-DF2": {"apart": {"SiI3N(CH3)2*": "I to 1 Si and 1 Ti", "SiI2N(CH3)2*": "N to 1 Si; Si to 2 Si and 1 Ti; I to 1 Si and 1 Ti", "I*": "I to 1 Si and 1 Ti"}, "along_the_path": {"before": {"eV_against_the_top_on_the_structures_mesh": -0.18, "parting_Si10–I13_Å": 2.57, "bonded": "I to 1 Si and 1 Ti"}, "top": {"eV_against_the_top_on_the_structures_mesh": 0.0, "parting_Si10–I13_Å": 2.92, "bonded": "I to 1 Si and 1 Ti"}, "after": {"eV_against_the_top_on_the_structures_mesh": -1.36, "parting_Si10–I13_Å": 4.28, "bonded": "Si to 1 Si; I to 1 Si and 1 Ti"}}, "at_the_top": {"bonds_to_the_slab_Å": {"I13–Si(s)": [2.73], "I13–Ti(s)": [2.84]}, "own_bonds_Å": {"C1–N5": 1.45, "N5–C6": 1.46, "N5–Si10": 1.73, "Si10–I11": 2.5, "Si10–I12": 2.54, "Si10–I13": 2.92}, "bader_charge_e": -0.27, "bader_charges_e": {"C1": 0.34, "N5": -1.44, "C6": 0.33, "Si10": 1.55, "I11": -0.43, "I12": -0.42, "I13": -0.28}, "work_function_eV": {"clean": 4.95, "with_it": 4.97}, "d_band_centre_of_the_bonded_atoms_when_clean_eV": 1.01, "largest_move_of_a_slab_atom_Å": 0.25, "wavenumbers_cm-1": "61i 6 15 21 30 42 52 66 74 80 97 109 111 162 172 224 251 280 369 386 636 948 1044 1061 1104 1145 1252 1390 1409 1412 1422 1432 1455 2877 2889 2922 2942 3001 3033", "structure_Å": "C1 0.00 0.00 3.10; H2 0.44 0.43 4.01; H3 0.40 0.56 2.23; H4 0.32 -1.05 3.02; N5 -1.45 0.10 3.15; C6 -1.94 1.47 3.21; H7 -3.04 1.50 3.23; H8 -1.57 1.98 4.13; H9 -1.60 2.05 2.33; Si10 -2.61 -1.18 3.18; I11 -1.42 -3.38 3.26; I12 -3.90 -0.89 5.35; I13 -5.01 -1.84 1.66; Ti(s) -4.56 -0.89 -0.98; Si(s) -6.38 -2.94 -0.42"}}, "notes": ["SiI3N(CH3)2* is taken as it lands from the gas, with no full bond from its Si to the slab. A form with one may be much lower, and may be the one in which it lands on another face.", "In RPBE the reactant lies above the free molecule at this structure, so that method's rates here mean little."], "run_times": ["a search for a fragment's poses with the learned potential PET-MAD (103 atoms): 801 s on 16 vCPUs (Intel Xeon).", "a search for a step's saddles with the learned potential PET-MAD (103 atoms): 2,939 s on 16 vCPUs (Intel Xeon).", "rev-vdW-DF2 search for a saddle and its ends in our DFT code, with the learned potential PET-MAD choosing the steps, 2 runs (103 atoms): 323 to 3,699 s each on 16 vCPUs (AMD EPYC).", "rev-vdW-DF2 relaxation of a slab in our DFT code (90 atoms): 52 s on 16 vCPUs (Intel Xeon).", "rev-vdW-DF2 single point on a slab in our DFT code, with a search for lower electronic states, 3 runs (90 to 103 atoms): 22 to 753 s each on 16 vCPUs (AMD EPYC, Intel Xeon).", "r²SCAN+rVV10 single point on a slab in our DFT code, with a search for lower electronic states, 2 runs (90 to 103 atoms): 124 to 193 s each on 16 vCPUs (AMD EPYC).", "optB88-vdW single point on a slab in our DFT code, with a search for lower electronic states, 2 runs (90 to 103 atoms): 68 to 73 s each on 16 vCPUs (AMD EPYC, Intel Xeon).", "RPBE single point on a slab in our DFT code, with a search for lower electronic states, 2 runs (90 to 103 atoms): 38 to 61 s each on 16 vCPUs (AMD EPYC, Intel Xeon).", "searches for saddles and their ends with a learned potential, and not DFT (103 atoms): 27 s on one shared H100.", "rev-vdW-DF2 force constants of an adsorbate by finite differences in our DFT code, 3 runs (103 atoms): 453 to 623 s each on 16 vCPUs (AMD EPYC, Intel Xeon)."]}